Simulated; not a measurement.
{"formula": "Zr2ON2", "space_group": "C2/m", "property": "spin–orbit splittings at the band edges", "method": {"name": "r²SCAN with spin–orbit coupling", "program": "dft", "known_error": "In our tests on 11 semiconductors with no atom heavier than tellurium, r²SCAN's split-off energies were typically 5% under the measured ones (in Carrier and Wei, arXiv:cond-mat/0403409), while its gaps are usually too narrow, and its spin splittings have had only one test against measurement (Sakano et al., arXiv:1205.3005)."}, "notes": ["The bands, and so the gap, were made self-consistent with spin–orbit coupling, with no atom moved.", "The crystal has an inversion, which with time reversal keeps every level twofold, so no band's spins are split.", "Coordinates of k are in the reciprocal axes of the conventional cell.", "The remaining notes are on the crystal's structure and ground state.", "The gap in r²SCAN is typically 20 to 30% too narrow, by our tests."], "values": {"r²SCAN_gap_without_the_coupling_eV": 2.11, "r²SCAN_gap_with_the_coupling_eV": 2.11, "valence_top_at": "near k = (0.17, 0.19, 0.08)", "conduction_bottom_at": "near k = (1, 0.21, 0)", "valence_spin_splitting_meV": 0, "valence_spin_splitting_coefficient_α_eV_Å": 0, "conduction_spin_splitting_meV": 0, "conduction_spin_splitting_coefficient_α_eV_Å": 0}, "structure": {"cell": {"a": 10.667, "b": 4.249, "c": 6.914, "beta": 116.29}, "sites": [["Zr", "4i", 0.0205, 0, 0.2814], ["Zr", "4i", 0.326, 0, 0.9058], ["O", "4i", 0.1367, 0, 0.6178], ["N", "4i", 0.1586, 0, 0.0424], ["N", "4i", 0.4686, 0, 0.7741]], "relaxed_in": "r²SCAN", "starting_structure": "a calculated one from the Alexandria database"}, "ground_state": {"method": "r²SCAN", "program": "dft", "energy_above_hull_meV_per_atom": 89, "magnetic_order": "none"}, "notes_on_the_results": {"notes": ["Without the coupling, neither edge is a threefold level that lies clear of the other bands, so no split-off energy is given.", "The remaining notes are on the crystal's structure and ground state.", "The crystal lies 89 meV per atom above another structure of this formula, one from the Materials Project in space group P1."]}, "run_times": {"this_property": ["r²SCAN+SOC single point with band energies (10 atoms, 72 k-points, with a search for the band edges over many further k-points): 10 s on 16 vCPUs (Intel Xeon)."]}}